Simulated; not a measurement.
{"formula": "FeHfF6", "space_group": "P-1", "property": "magnetic ordering temperature, exchange couplings and magnons", "method": {"name": "r²SCAN+U (U = 2.5 eV on Fe) fit to collinear orders' energies, with a classical Monte Carlo", "program": "The DFT code and UppASD 6.0.2", "known_error": "On oxides and fluorides with a U it was mostly too low, and came within a quarter of the measured ordering temperature for 7 of 9 in our first test but only 1 of 11 in a second, where it gave 0.1 to 2 times the measured one, and it was far too high for a ferromagnetic iodide."}, "notes": ["The couplings are from the energies of collinear orders, with the relaxed crystal held. 30 runs were made, in cells of up to 32 atoms. The k-meshes have 24 to 60 points.", "The magnons are from linear spin-wave theory without anisotropy.", "The Curie–Weiss temperature is much rougher than an ordering temperature, and can have the wrong sign where couplings compete.", "A coupling's neighbours are the number of such pairs that an atom of its first site has, on average.", "With the same couplings, quantum spins S would have mean-field and Curie–Weiss temperatures (S + 1)/S times as large as these classical ones.", "With a U the couplings and magnons may still be too strong. Classical spins order too low, which can hide that in the temperature.", "The values leave out spin–orbit coupling.", "The remaining notes are on the crystal's structure and ground state.", "In our tests on five chlorides and bromides, the gap in r²SCAN with a U was up to 1.5 eV too narrow. We have tested no fluoride, whose gap may be several eV too narrow.", "r²SCAN+U can choose the wrong magnetic order, or give one to a crystal that really has none."], "caution": "The crystal's structure or ground state is in some doubt; see the notes after the results.", "values": {"neel_temperature_K": 2.2, "mean_field_temperature_K": 2.8, "curie_weiss_temperature_K": -3.3, "model_keeps_the_order": true, "magnon_bandwidth_meV": 0.4, "fastest_magnon_speed_km_per_s": 0.28, "mean_spins_with_what_they_induce_μB": {"Fe": 4.0}, "chief_couplings": [{"pair": "Fe–Fe", "distance_Å": 5.38, "neighbours": 2, "spins": "parallel", "J_meV": -0.01}, {"pair": "Fe–Fe", "distance_Å": 5.46, "neighbours": 2, "spins": "opposed", "J_meV": -0.02}, {"pair": "Fe–Fe", "distance_Å": 5.46, "neighbours": 2, "spins": "opposed", "J_meV": -0.01}, {"pair": "Fe–Fe", "distance_Å": 5.66, "neighbours": 2, "spins": "parallel", "J_meV": -0.02}, {"pair": "Fe–Fe", "distance_Å": 5.7, "neighbours": 2, "spins": "parallel", "J_meV": 0.0}, {"pair": "Fe–Fe", "distance_Å": 5.74, "neighbours": 2, "spins": "opposed", "J_meV": -0.02}, {"pair": "Fe–Fe", "distance_Å": 7.85, "neighbours": 2, "spins": "opposed", "J_meV": -0.13}, {"pair": "Fe–Fe", "distance_Å": 7.88, "neighbours": 2, "spins": "opposed", "J_meV": -0.11}, {"pair": "Fe–Fe", "distance_Å": 7.9, "neighbours": 2, "spins": "opposed", "J_meV": -0.11}]}, "structure": {"cell": {"a": 5.382, "b": 5.456, "c": 5.663, "alpha": 62.07, "beta": 62.1, "gamma": 60.62}, "sites": [["Fe", "1a", 0, 0, 0], ["Hf", "1h", 0.5, 0.5, 0.5], ["F", "2i", 0.1576, 0.3515, 0.745], ["F", "2i", 0.2494, 0.837, 0.2554], ["F", "2i", 0.3538, 0.7474, 0.7413]], "relaxed_in": "r²SCAN+U (U = 2.5 eV on Fe)", "starting_structure": "a calculated one from the Open Quantum Materials Database"}, "ground_state": {"method": "r²SCAN+U", "program": "dft", "energy_above_hull_meV_per_atom": 15, "magnetic_order": "antiferromagnetic"}, "notes_on_the_results": {"notes": ["They are fitted to E = −Σ J e·e over pairs of unit vectors, so a positive J favours parallel spins. There are 11 couplings, out to 9.4 Å, which take in those of longer bonds. Of the couplings, 2 are too small to tell from none, and taken as none. The fit misses the energies by 0.00 meV per spin, where those energies span 0.80 meV per spin.", "All of one atom's couplings add up to: Fe +0.74 meV. In such a sum each counts as positive where it favours this order. In the model, parallel spins lie 0.80 meV per spin above this order, with the structure held.", "In the model this order is stable against every small turn, so no spiral, canting or other order lies lower.", "The remaining notes are on the crystal's structure and ground state.", "The crystal's relaxation moved far from the starting structure."]}, "run_times": {"this_property": ["r²SCAN+U single point, 24 runs (spin-polarised): from 7 s (16 atoms, 48 k-points) to 65 s (32 atoms, 24 k-points) on 16 vCPUs, summing to 12 min.", "r²SCAN+U single point, 6 runs (16 atoms, 36 k-points, spin-polarised): 32 to 41 s each on 4 vCPUs (Intel Xeon), summing to 3.8 min.", "UppASD, classical Heisenberg Monte Carlo temperature scan with the model's ground state and spin waves (2 spins and 18 couplings per cell, supercells of some thousands of spins): 28 s on 16 vCPUs (AMD EPYC).", "Together these used 3.6 vCPU-hours."]}}